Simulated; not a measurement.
{"film": "Mo", "face": "Mo(111)", "precursor": "Mo(N(CH3)2)4", "co_reactants": ["O2"], "about": "A calculated cycle of thermal atomic layer deposition (ALD), in growth on one face of the film itself, so it says nothing of nucleation on another material. Its values are calculated, and use a measurement only where they say so. The precursor and the process may never have been tried, and volatility wasn't calculated. * marks an adsorbed species, (g) a gas and (s) a solid. Formulas show which atoms are joined, and no multiple bonds.", "caveat": "In rev-vdW-DF2's tests of this slab with Cl, CO and an adatom, a finer k-mesh than the energies' moved an energy of adsorption by up to 0.03 eV (1.5%), a wider cell (where the site was the same) by 0.010 eV (0.6%), and more held layers by 0.06 eV (3.7%), where the percentages are of those energies' mean size.", "series": ["Thermal ALD on Mo(111) with O2, in which the metal's precursor changes", "Thermal ALD on Mo(111) from Mo(N(CH3)2)4, in which the co-reactant changes", "Thermal ALD from Mo(N(CH3)2)4 and O2, in which the film or its face changes"], "conditions": "Mo(N(CH3)2)4 at 10 Pa for 2 s, then O2 at 100 Pa for 10 s, each followed by 5 s in vacuum.", "method": {"slab": "The slab was cut from the crystal at rev-vdW-DF2's lattice (a = 3.149 Å), and is 9.7 Å thick, with its lowest 50% of atoms held. In rev-vdW-DF2 its surface energy is 8% above that of the lowest face that was tried, (110).", "dft": "Plane-wave PAW DFT in our DFT code. Each adsorbed fragment and each step was calculated alone on a slab about 11 to 14 Å wide. Learned potentials proposed poses and paths, and rev-vdW-DF2 gave the structures and the adsorbates' harmonic vibrations. r²SCAN+rVV10, optB88-vdW and RPBE are single points on those. optB88-vdW is close kin to rev-vdW-DF2, so their agreement shows little. RPBE has no dispersion, and can leave a molecule unbound on those structures, which acts as a false barrier to its landing, so its kinetics means little for bulky precursors.", "network": "The steps were listed by rule: the loss of each ligand, the scissions of small fragments, chosen transfers of H and of ligands, and the ways to volatile products. A step outside that list may be faster. A metal complex or silane that any of our cycles doses is taken only in the pose in which it lands, even where a step makes it on the face. Some have a form that is lower by 0.2 to about 2 eV, so such a step can be far too slow. A larger ligand breaks down only by the one or two routes that a rough search with the learned potential PET-MAD found easiest, and takes H in one order. That choice matters: for one Ru precursor, adding other cycles' carbon fragments cut the growth 7 to 600 times, and the precursor's own deposition thousands of times.", "rates": "Harmonic transition-state theory, on the adsorbates' own modes less a saddle's lowest, with those under 50 cm⁻¹ raised to that, and ideal gases with their full entropy. There's no tunnelling, and equivalent paths count once. Diffusion and a molecule's landing in its adsorbed state are assumed to have no barrier. An atom joins or leaves a solid, with no barrier, as a bare adatom. On a flat face a lone one usually lies well above the solid, so the last ligand may leave more easily at a real step or island. A metal atom can also do so with one of the face's O, as at a kink, and in a further run with one halogen. Either can give etching, which may or may not be real. Where DFT's layers of a compound film's own elements, or of Al or Zn, gather into islands, atoms also pass straight between those and the solids, which can speed etching as well as growth, though a step's values are a lone adatom's. Other atoms first have to leave theirs.", "simulation": "Our own mean-field rate equations, with 15 sites a nm² and nothing fitted to measurements, ran from the clean face for up to 100 cycles. Residues can go on building up for thousands, so even a growth that isn't marked as still changing may later fall, or stop. By-products never return, one with a metal, Si or B but no C or H leaves no faster than its vapour pressure in that functional allows (where it isn't also a reactant, and the calculated solids and 100 Pa of O2 can make it up; RPBE's is often many powers of ten above the others', and can give false etching), and the face keeps its structure. In a cycle, residues stay on top and block the face, and a solid that their chemical potentials favour is only noted. The precursor was also run by itself, on the steps that all its cycles on this face share, and once more with its metal's carbides, nitrides, oxides and phosphides free to grow and one atomic layer of the film within reach. Any carbon of its own can also become graphite, with no barrier, in a third such run, and in no other. In those three its own O, and its N except on a nitride, are crowded as its other fragments are. No other solid has a surface of its own, so the model can miss the growth of an oxide that ends a real window. The cycles ended sooner only where they repeated exactly, or were very slow to integrate. Any others are marked as still changing if their deposit varied by over 5% plus 0.005 atoms a nm² in the last 30, unless they swing. A swing's mean can depend on the time steps. Bare foreign adatoms that are under 1e-20 a site name no solid, unless the face also holds islands of them, or bare carbon chains.", "crowding": "A fragment's binding weakens as in DFT's layers of it, or of one with the same two or more atoms other than H, and steeply beyond the densest, which a small cell can make too sharp for a large ligand. Any other, and NH3, is raised by the layer's spreading pressure times its van der Waals footprint, and if it's volatile by at most its binding. Any attraction in DFT's layers is left out, unless single atoms gather into islands. A gas with a calculated vapour pressure counts as volatile above 1e-4 Pa, a sharp switch that can itself start or stop the growth. Only this cycle's own layers lend their curves, so another cycle on this face may crowd the same fragment differently. A molecule that may lie on top of the layer takes almost no room, so one that evaporates slowly can pile up past a layer. A metal complex's saddle is raised as its reactants are, and any other by the mean of its two sides. There are no hydrogen bonds between unlike species, so NH3 and H2O are hindered too much. In 5678 of our rev-vdW-DF2 calculations of a fragment or a saddle in a layer of another, made after this rule was chosen, the mean rise was 0.52 eV, and 0.80 eV by this rule, whose mean error was 0.50 eV (77% of the rises' mean size). 40% of those layers were of O, CO, Cl or F, and 75% on pure metals. A full layer can jam, since a step's products need their whole size in it, which can give a false lack of growth. Growth can be very sensitive to those sizes: making one residue 7% smaller cut one cycle's a hundredfold, and giving fragments that differ only in H their own sizes, in place of one, moved some onsets by over 200 K, in several functionals alike. The model also assumes that H crowds only H, that bare metal atoms crowd only each other, that a co-reactant's own O, N, halogen, Si, B, Al or Zn species crowd only each other (but for O beside a halide or oxide precursor), and that all the rest crowd each other. In DFT's layers those groups do crowd each other. The assumption stands in for a real layer's defects and for reactions on top of it, so the groups' amounts can add up to more than a real face holds. One further run has a single group. Where a layer was calculated in two cells, and its lone fragment binds more strongly in the wider one than in the narrower, that gain is left out, as is any smaller repulsion. Here an adsorbed metal atom with two or more O and nothing else is crowded as those O are, since by its footprint it would take the place of a layer of O. DFT's few cells of such oxides among O crowd them less than that, so their escape may be underestimated."}, "checks_against_measurements": ["This model missed our pass mark against published processes (70% of each outcome right, and temperatures within 50 K, better than guessing their median and 75% in order). So did an earlier version, whose cases guided its changes. It ran at its own doses, on flat faces, and is fitted to no case, but wasn't built blind to any. Growth counted, self-limited or not, at any temperature that the paper tried, unless one foreign solid stayed favoured. The figures are rev-vdW-DF2's. Its new cases are too few for a pass. Of 6 processes that grew the metal, it grew it in 3, but all of those are just old cases with one more dose. In 6 that grew an oxide or a nitride, it grew no metal, but nothing else either. For 7 precursors, its temperatures of decomposition were a mean 219 K from the published ones (42% of the absolute temperature; +162 K with its sign), or 120 K (23%; +40 K) if their carbon can become graphite, against 85 K for guessing their median. Many of the published ones are only upper bounds, and one is disputed. On the old cases, which are no test of the changes, it grew the metal in 19 of the 24 that did (RPBE in 4, and rev-vdW-DF2 in 2 if every adsorbate crowds every other), and wrongly in 3 of the 11 that didn't. It was off by 78 K (16%; +58 K) in 18 lowest reported temperatures of growth, against 47 K for guessing, and by 267 K (50%; +255 K) in 8 of decomposition, or 126 K (24%; +37 K) with graphite, against 86 K. Temperatures outside 50 to 650 °C count as those ends, and without graphite 9 of the 15 precursors didn't decompose below 650 °C. Most of the processes that grew the metal burn the ligands of Ru, Rh or Ir, and none confirms the model's growth from a chloride, or of a silicide or an aluminide.", "The model also missed our pass mark on published processes for Co, Cu, Ni, Pt, W and four nitrides, with no silicide or aluminide among them. They were listed beforehand, but the model was then changed after runs on closely related cycles, and a few weren't calculated. In rev-vdW-DF2 it grew the metal in 13 of 15 that did (7 if every adsorbate crowds every other, and 4 in RPBE), though two of those were only a Cu precursor's own decomposition. The count stayed at 13 until more of nitrogen's steps were added, which made it 14, but that came after these results had been seen, so the gain is no test. It grew the metal in just 2 of 12 more that had been set aside as poorer tests. It grew a conducting nitride in 2 of 10 that did, and only from 450 °C. Of 28 that gave an oxide, another nitride or nothing, it wrongly grew the conductor in 11 (4 with that crowding), and nothing in 14. With O₂ or O₃ as the only co-reactant, all 12 processes of Co, Cu, Ni and W really gave oxides, but it gave the metal in 7. It was off by a mean 122 K (23% of the absolute temperature; +89 K with its sign) in 11 lowest reported temperatures of growth, most of all on the nitrides, against 79 K for guessing their median. In 11 temperatures of decomposition, many only bounds and none on Cu or Ni, it was off by 264 K (51%; +264 K), or 135 K (26%; +84 K) with graphite, against 66 K. Those figures count as 650 °C the 2 that didn't grow below that, and the 7 that didn't decompose (1 with graphite).", "Against the tabulated enthalpies of 26 whole reactions of 12 precursors (halides, carbonyls and RuO₄), for each molecule of precursor, the mean absolute error was 1.57 eV (47% of the mean size) in rev-vdW-DF2, 1.59 (47%) in r²SCAN+rVV10, 1.94 (57%) in optB88-vdW and 1.76 (52%) in RPBE. Every one was too far uphill in every method, so the methods' spread doesn't show this error. VASP repeated three of them in all but RPBE, and was a further 0.05 to 0.36 eV uphill (2% to 13% of the error). In rev-vdW-DF2, 93 differences between them of over 0.3 eV (5.1 on average) were 15% off, and 95% had the right sign. So rev-vdW-DF2 missed our pass mark (0.5 eV and 15%). For 3 that burn two precursors' ligands, the mean absolute error was 5.53 eV (8.9% of the mean size) in rev-vdW-DF2, 4.46 (7.1%) in r²SCAN+rVV10, 5.67 (9.1%) in optB88-vdW and 4.88 (7.8%) in RPBE. So rev-vdW-DF2 missed our pass mark (the same).", "Against 15 barriers of small molecules on Ru, Rh, Ir and NiAl, derived from measurements (three are those of functionals that match molecular beams, one of them RPBE), the mean absolute error was 0.41 eV (46% of the mean size) in rev-vdW-DF2, 0.50 (55%) in r²SCAN+rVV10, 0.35 (39%) in optB88-vdW and 0.16 (18%) in RPBE. On average rev-vdW-DF2 put the 7 from the gas 0.56 eV (77%) too low, the 5 splittings on the surface 0.29 eV (31%) too low and the 3 recombinations 0.28 eV (22%) too high. In rev-vdW-DF2, 29 differences between them of over 0.2 eV (0.87 on average) were 58% off, and 86% had the right sign. So rev-vdW-DF2 missed our pass mark (0.2 eV and 25%, with differences under 50% off and 85% right in sign). RPBE met it. Trends between faces are barely tested. No measured case had a halogen, a precursor or a large ligand, or was on Mo or a silicide.", "Against 9 binding energies of H, O and small molecules on Ru, Rh and Ir, derived from measurements, the mean absolute error was 0.33 eV (29% of the mean size) in rev-vdW-DF2, 0.49 (43%) in r²SCAN+rVV10, 0.33 (29%) in optB88-vdW and 0.29 (25%) in RPBE. In rev-vdW-DF2, all of them were too strong. RPBE's error is mostly that of NH₃ and two alkanes, which it binds too weakly or not at all. In rev-vdW-DF2, 7 differences between them of over 0.2 eV (0.61 on average) were 25% off, and 100% had the right sign. So rev-vdW-DF2 missed our pass mark (0.2 eV and 25%, with differences under 50% off and 85% right in sign). Trends between faces are barely tested. No measured case had a halogen, a precursor or a large ligand, or was on Mo or a compound."], "this_network": {"fragments": 73, "steps": {"with a saddle": 144, "dropped, since a fragment of theirs falls apart by itself": 1, "left out for want of a value": 1}, "layers": 17, "left_out": ["Mo(N(CH3)2)4* + H* → Mo(N(CH3)2)3* + HN(CH3)2*"]}, "how_steps_are_given": "Each functional's list is the reaction energy and the barrier (electronic, in eV), and log10 of the rate constant per second at 200, 300 and 400 °C. All are for the bare face, and count from reactants that lie apart, so crowding changes them. A rate is the constant times each reactant's coverage, and a landing's is for one site at its dose's pressure. The bonds and the prefactor are rev-vdW-DF2's, and the prefactor goes with the electronic barrier at 300 °C. The lists of fastest steps rank only scissions, chosen transfers and desorption, and not additions or most other reverse steps, which may be faster.", "cycle": {"simulation": "rev-vdW-DF2's at 375 °C", "outcome": "self-limited growth", "its last cycle's balance for each Mo atom, to two figures, without traces but with side reactions, which an endless supply of gas can make huge": "Mo(N(CH3)2)4(g) + 7.4 O2(g) → Mo(s) + 0.19 CH3NCH2(g) + 7.2 CO2(g) + 0.46 CO(g) + 12 H2(g) + 1.9 N2(g)", "route": "One closed route along that cycle's net flows, for one unit of Mo. Others run beside it, so its net reaction needn't be the balance.", "net": {"reaction": "Mo(N(CH3)2)4(g) + 8 O2(g) → Mo(s) + 8 CO2(g) + 12 H2(g) + 2 N2(g)", "electronic energy, and free energy at 200, 300 and 400 °C with each gas at 1 bar, in eV": {"rev-vdW-DF2": [-28.77, -38.43, -39.98, -41.57], "r²SCAN+rVV10": [-27.41, -37.06, -38.62, -40.21], "optB88-vdW": [-28.92, -38.58, -40.13, -41.72], "RPBE": [-29.34, -38.99, -40.55, -42.13]}, "agreement": "The functionals agree on the sign at 300 °C, where they differ by up to 1.93 eV, or 5% of its mean size.", "by_other_methods": {"about": "Enthalpy at 298 K, partly from measurement. The gases and the solid's free atoms are in each method, in Gaussians, with rev-vdW-DF2's vibrations. The atoms condense by their elements' measured enthalpies of sublimation (CRC Handbook, 2000), and a compound forms from its elements in rev-vdW-DF2. It has no spin–orbit coupling, whose lowering of a heavy atom would put deposition further downhill. No rate or simulation uses it. Against the tabulated enthalpies of 12 reductions of gaseous halides and oxides by H₂, the mean absolute error was 0.46 eV (20% of the mean size) in ωB97M-V, 0.55 (23%) in ωB97M(2) and 0.35 (15%) in CCSD(T). So ωB97M-V missed our pass mark (0.5 eV and 15%). On the 26 reactions by which the slabs' methods were checked, the mean absolute error was 0.72 eV (21% of the mean size) in ωB97M-V, 0.85 (25%) in ωB97M(2) and 0.32 (9.4%) in CCSD(T). On the 3 that burn ligands, the mean absolute error was 1.68 eV (2.7% of the mean size) in ωB97M-V, 1.68 (2.7%) in ωB97M(2) and 0.32 (2.1%) in CCSD(T) (on the 1 that gave a value). No scored case had Rh or Ir.", "enthalpy_at_25_°C_eV": {"CCSD(T)": -33.63, "ωB97M-V": -32.72, "ωB97M(2)": -32.93}}}, "doses": [{"dose": "Mo(N(CH3)2)4", "sum": "Mo(N(CH3)2)4(g) → Mo(s) + 12 H2(g) + 2 N2(g) + 4 C2*", "steps": [{"step": "Mo(N(CH3)2)4(g) → Mo(N(CH3)2)4*", "rev-vdW-DF2": [-3.58, 0.0, 3.7, 3.6, 3.6], "r²SCAN+rVV10": [-4.0, 0.0, 3.7, 3.6, 3.6], "optB88-vdW": [-3.58, 0.0, 3.7, 3.6, 3.6], "RPBE": [-0.41, 0.0, -1.1, -1.6, -2.0]}, {"step": "Mo(N(CH3)2)4* → Mo(N(CH3)2)3* + N(CH3)2*", "rev-vdW-DF2": [-3.11, 0.01, 12.4, 12.4, 12.5], "r²SCAN+rVV10": [-3.28, 0.02, 12.3, 12.4, 12.4], "optB88-vdW": [-3.07, 0.0, 12.5, 12.6, 12.6], "RPBE": [-3.34, 0.0, 12.9, 12.9, 12.8], "bonds_at_the_saddle": "Mo–N 2.57 Å", "log10_prefactor": 12.6}, {"step": "Mo(N(CH3)2)3* → Mo(N(CH3)2)2* + N(CH3)2*", "rev-vdW-DF2": [-0.51, 0.08, 12.1, 12.3, 12.3], "r²SCAN+rVV10": [-0.63, 0.09, 12.0, 12.1, 12.3], "optB88-vdW": [-0.45, 0.07, 12.2, 12.4, 12.4], "RPBE": [-0.52, 0.0, 13.0, 13.0, 13.0], "bonds_at_the_saddle": "Mo–N 2.74 Å", "log10_prefactor": 13.0}, {"step": "Mo(N(CH3)2)2* → Mo(CH3NCH2)(N(CH3)2)* + H*", "rev-vdW-DF2": [-0.17, 0.47, 9.4, 10.0, 10.5], "r²SCAN+rVV10": [-0.28, 0.49, 9.1, 9.8, 10.3], "optB88-vdW": [-0.06, 0.55, 8.6, 9.3, 9.9], "RPBE": [0.01, 0.57, 8.3, 9.1, 9.7], "bonds_at_the_saddle": "C–H 1.57 Å", "log10_prefactor": 14.1}, {"step": "Mo(CH3NCH2)(N(CH3)2)* → Mo(N(CH3)2)* + CH3NCH2*", "rev-vdW-DF2": [-0.05, 0.63, 6.5, 7.7, 8.6], "r²SCAN+rVV10": [-0.04, 0.69, 5.9, 7.2, 8.2], "optB88-vdW": [-0.08, 0.55, 7.3, 8.4, 9.2], "RPBE": [-0.04, 0.48, 8.2, 9.1, 9.8], "bonds_at_the_saddle": "Mo–N 2.76 Å", "log10_prefactor": 13.3}, {"step": "Mo(N(CH3)2)* → Mo(CH3NCH2)* + H*", "rev-vdW-DF2": [-0.02, 0.55, 8.1, 8.9, 9.5], "r²SCAN+rVV10": [-0.1, 0.54, 8.2, 9.0, 9.6], "optB88-vdW": [0.04, 0.63, 7.2, 8.2, 8.9], "RPBE": [0.2, 0.62, 7.4, 8.3, 9.0], "bonds_at_the_saddle": "C–H 1.56 Å", "log10_prefactor": 13.8}, {"step": "Mo(CH3NCH2)* → Mo* + CH3NCH2*", "rev-vdW-DF2": [-0.06, 0.65, 6.1, 7.4, 8.3], "r²SCAN+rVV10": [-0.03, 0.71, 5.5, 6.8, 7.8], "optB88-vdW": [-0.06, 0.61, 6.5, 7.7, 8.5], "RPBE": [0.01, 0.52, 7.5, 8.5, 9.2], "bonds_at_the_saddle": "Mo–N 2.76 Å", "log10_prefactor": 13.1}, {"step": "N(CH3)2* → CH3NCH2* + H*", "times": "2", "rev-vdW-DF2": [-0.3, 0.61, 7.2, 8.2, 8.8], "r²SCAN+rVV10": [-0.33, 0.66, 6.7, 7.7, 8.5], "optB88-vdW": [-0.26, 0.68, 6.5, 7.6, 8.4], "RPBE": [-0.24, 0.64, 6.9, 7.9, 8.6], "bonds_at_the_saddle": "C–H 1.55 Å", "log10_prefactor": 13.6}, {"step": "CH3NCH2* → CH3NCH* + H*", "times": "4", "rev-vdW-DF2": [-0.12, 0.51, 9.1, 9.9, 10.4], "r²SCAN+rVV10": [-0.21, 0.52, 9.0, 9.8, 10.3], "optB88-vdW": [-0.04, 0.55, 8.7, 9.5, 10.1], "RPBE": [0.03, 0.49, 9.3, 10.1, 10.5], "bonds_at_the_saddle": "C–H 1.62 Å", "log10_prefactor": 14.3}, {"step": "CH3NCH* → CH3NC* + H*", "times": "4", "rev-vdW-DF2": [-0.39, 0.32, 10.4, 10.8, 11.1], "r²SCAN+rVV10": [-0.42, 0.34, 10.2, 10.7, 11.0], "optB88-vdW": [-0.38, 0.37, 9.9, 10.4, 10.8], "RPBE": [-0.42, 0.34, 10.2, 10.7, 11.0], "bonds_at_the_saddle": "C–H 1.44 Å", "log10_prefactor": 13.7}, {"step": "CH3NC* → CH2NC* + H*", "times": "4", "rev-vdW-DF2": [-0.07, 0.69, 6.4, 7.5, 8.2], "r²SCAN+rVV10": [-0.15, 0.68, 6.6, 7.6, 8.3], "optB88-vdW": [-0.03, 0.78, 5.5, 6.7, 7.6], "RPBE": [0.06, 0.85, 4.8, 6.1, 7.1], "bonds_at_the_saddle": "C–H 1.49 Å", "log10_prefactor": 13.6}, {"step": "CH2NC* → CHNC* + H*", "times": "4", "rev-vdW-DF2": [-0.32, 0.39, 10.1, 10.6, 10.9], "r²SCAN+rVV10": [-0.38, 0.38, 10.1, 10.6, 11.0], "optB88-vdW": [-0.3, 0.44, 9.6, 10.1, 10.6], "RPBE": [-0.4, 0.35, 10.5, 10.9, 11.2], "bonds_at_the_saddle": "C–H 1.51 Å", "log10_prefactor": 14.0}, {"step": "CHNC* → CN* + CH*", "times": "4", "rev-vdW-DF2": [-0.98, 0.66, 6.6, 7.7, 8.6], "r²SCAN+rVV10": [-1.08, 0.63, 6.9, 8.0, 8.8], "optB88-vdW": [-0.92, 0.7, 6.1, 7.3, 8.2], "RPBE": [-0.73, 0.83, 4.8, 6.2, 7.3], "bonds_at_the_saddle": "N–C 1.79 Å", "log10_prefactor": 13.5}, {"step": "CN* → C* + N*", "times": "4", "rev-vdW-DF2": [-0.18, 0.78, 5.0, 6.4, 7.4], "r²SCAN+rVV10": [-0.16, 0.86, 4.1, 5.7, 6.8], "optB88-vdW": [-0.2, 0.79, 5.0, 6.4, 7.4], "RPBE": [-0.17, 0.79, 4.9, 6.3, 7.3], "bonds_at_the_saddle": "C–N 1.98 Å", "log10_prefactor": 13.3}, {"step": "CH* → C* + H*", "times": "4", "rev-vdW-DF2": [0.03, 0.78, 6.3, 7.5, 8.4], "r²SCAN+rVV10": [-0.04, 0.78, 6.2, 7.5, 8.4], "optB88-vdW": [0.02, 0.84, 5.6, 7.0, 7.9], "RPBE": [0.0, 0.78, 6.3, 7.5, 8.4], "bonds_at_the_saddle": "C–H 1.49 Å", "log10_prefactor": 14.4}, {"step": "2 H* → H2*", "times": "12", "rev-vdW-DF2": [0.9, 1.0, 2.9, 4.7, 6.0], "r²SCAN+rVV10": [1.05, 1.12, 1.6, 3.7, 5.1], "optB88-vdW": [0.91, 1.03, 2.6, 4.5, 5.8], "RPBE": [0.9, 1.0, 2.9, 4.7, 6.0], "bonds_at_the_saddle": "H–H 1.21 Å", "log10_prefactor": 13.5}, {"step": "H2* → H2(g)", "times": "12", "rev-vdW-DF2": [0.22, 0.22, 12.4, 12.7, 12.9], "r²SCAN+rVV10": [0.3, 0.3, 11.6, 12.0, 12.3], "optB88-vdW": [0.19, 0.19, 12.8, 13.0, 13.1], "RPBE": [0.03, 0.03, 13.0, 13.1, 13.1], "log10_prefactor": 14.7}, {"step": "2 N* → N2*", "times": "2", "rev-vdW-DF2": [1.75, 1.91, -6.9, -3.4, -0.9], "r²SCAN+rVV10": [1.78, 1.98, -7.8, -4.1, -1.5], "optB88-vdW": [1.78, 1.94, -7.2, -3.7, -1.1], "RPBE": [1.71, 1.89, -6.8, -3.3, -0.8], "bonds_at_the_saddle": "N–N 1.68 Å", "log10_prefactor": 13.3}, {"step": "N2* → N2(g)", "times": "2", "rev-vdW-DF2": [1.41, 1.41, 1.6, 4.1, 5.9], "r²SCAN+rVV10": [1.54, 1.54, 0.1, 2.9, 4.9], "optB88-vdW": [1.26, 1.26, 3.2, 5.4, 7.0], "RPBE": [0.43, 0.43, 12.0, 12.7, 13.1], "log10_prefactor": 16.5}, {"step": "Mo* → Mo(s)", "reaction_energy_eV": {"rev-vdW-DF2": -0.21, "r²SCAN+rVV10": -0.24, "optB88-vdW": -0.19, "RPBE": -0.17}}, {"step": "CCO* → C2* + O*", "times": "4", "rev-vdW-DF2": [-1.1, 0.66, 6.5, 7.6, 8.5], "r²SCAN+rVV10": [-1.18, 0.64, 6.6, 7.8, 8.6], "optB88-vdW": [-1.12, 0.63, 6.7, 7.9, 8.7], "RPBE": [-0.87, 0.75, 5.5, 6.8, 7.8], "bonds_at_the_saddle": "C–O 1.70 Å", "log10_prefactor": 13.4}, {"step": "C* + O* → CO*", "times": "4", "rev-vdW-DF2": [0.9, 1.55, -2.9, -0.1, 1.9], "r²SCAN+rVV10": [0.99, 1.65, -4.0, -1.0, 1.2], "optB88-vdW": [0.9, 1.55, -3.0, -0.1, 1.9], "RPBE": [0.62, 1.44, -1.8, 0.8, 2.7], "bonds_at_the_saddle": "C–O 1.76 Å", "log10_prefactor": 13.5}, {"step": "CO* + C* → CCO*", "times": "4", "rev-vdW-DF2": [-0.58, 0.14, 10.9, 11.2, 11.4], "r²SCAN+rVV10": [-0.63, 0.12, 11.2, 11.4, 11.6], "optB88-vdW": [-0.54, 0.15, 10.9, 11.2, 11.4], "RPBE": [-0.52, 0.14, 11.0, 11.3, 11.5], "bonds_at_the_saddle": "C–C 2.15 Å", "log10_prefactor": 12.5}]}, {"dose": "O2", "sum": "8 O2(g) + 4 C2* → 8 CO2(g)", "steps": [{"step": "O2(g) → 2 O*", "times": "8", "note": "No minimum was found for O2*, whose pieces stand for it.", "rev-vdW-DF2": [-7.51, 0.0, 5.2, 5.1, 5.1], "r²SCAN+rVV10": [-7.72, 0.0, 5.2, 5.1, 5.1], "optB88-vdW": [-7.55, 0.0, 5.2, 5.1, 5.1], "RPBE": [-6.36, 0.0, 5.2, 5.1, 5.1]}, {"step": "C2* + O* → CCO*", "times": "4", "rev-vdW-DF2": [1.1, 1.76, -5.7, -2.5, -0.2], "r²SCAN+rVV10": [1.18, 1.82, -6.4, -3.0, -0.7], "optB88-vdW": [1.12, 1.76, -5.7, -2.5, -0.2], "RPBE": [0.87, 1.62, -4.3, -1.2, 0.9], "bonds_at_the_saddle": "C–O 1.70 Å", "log10_prefactor": 13.0}, {"step": "CCO* → CO* + C*", "times": "4", "rev-vdW-DF2": [0.58, 0.72, 5.8, 7.1, 8.0], "r²SCAN+rVV10": [0.63, 0.75, 5.5, 6.9, 7.8], "optB88-vdW": [0.54, 0.69, 6.2, 7.4, 8.3], "RPBE": [0.52, 0.65, 6.6, 7.7, 8.6], "bonds_at_the_saddle": "C–C 2.15 Å", "log10_prefactor": 13.5}, {"step": "C* + O* → CO*", "times": "4", "values": "as above"}, {"step": "CO* + O* → CO2*", "times": "8", "rev-vdW-DF2": [0.59, 1.16, 0.4, 2.6, 4.1], "r²SCAN+rVV10": [0.58, 1.12, 0.9, 2.9, 4.4], "optB88-vdW": [0.52, 1.18, 0.2, 2.4, 4.0], "RPBE": [0.25, 1.17, 0.3, 2.5, 4.0], "bonds_at_the_saddle": "O–C 1.57 Å", "log10_prefactor": 12.8}, {"step": "CO2* → CO2(g)", "times": "8", "rev-vdW-DF2": [2.0, 2.0, -4.9, -1.3, 1.3], "r²SCAN+rVV10": [2.23, 2.23, -7.4, -3.3, -0.4], "optB88-vdW": [2.03, 2.03, -5.2, -1.5, 1.1], "RPBE": [1.29, 1.29, 2.6, 5.0, 6.6], "log10_prefactor": 16.4}]}]}, "competing_reactions": {"fastest_steps_of_each_reactant_and_ligand": {"Mo(N(CH3)2)4*": [{"step": "Mo(N(CH3)2)4* → Mo(N(CH3)2)3* + N(CH3)2*", "values": "as above"}, {"step": "Mo(N(CH3)2)4* → Mo(CH3NCH2)(N(CH3)2)3* + H*", "rev-vdW-DF2": [-1.06, 0.31, 11.3, 11.5, 11.7], "r²SCAN+rVV10": [-1.22, 0.33, 11.1, 11.4, 11.5], "optB88-vdW": [-0.95, 0.33, 11.2, 11.4, 11.6], "RPBE": [-0.78, 0.28, 11.7, 11.8, 11.9], "bonds_at_the_saddle": "C–H 1.52 Å", "log10_prefactor": 14.3}, {"step": "Mo(N(CH3)2)4* + O* → Mo(CH3NCH2)(N(CH3)2)3* + OH*", "rev-vdW-DF2": [-0.44, 0.73, 6.8, 7.8, 8.5], "r²SCAN+rVV10": [-0.58, 0.69, 7.2, 8.1, 8.8], "optB88-vdW": [-0.34, 0.71, 7.0, 8.0, 8.7], "RPBE": [-0.38, 0.73, 6.7, 7.8, 8.5], "bonds_at_the_saddle": "C–H 1.41 Å, H–O 1.25 Å", "log10_prefactor": 14.2}, {"step": "Mo(N(CH3)2)4* → Mo(N(CH3)2)4(g)", "rev-vdW-DF2": [3.58, 3.58, -16.0, -9.5, -4.9], "r²SCAN+rVV10": [4.0, 4.0, -20.5, -13.2, -8.1], "optB88-vdW": [3.58, 3.58, -16.0, -9.5, -4.9], "RPBE": [0.41, 0.41, 13.0, 13.1, 13.1], "log10_prefactor": 22.0}], "N(CH3)2*": [{"step": "N(CH3)2* → CH3NCH2* + H*", "values": "as above"}]}, "the_precursor_alone": {"about": "One dose and purge of the precursor on the clean face at 400 °C, in rev-vdW-DF2's simulation.", "gases_given_off_less_taken_up_per_nm2": {"H2(g)": 17, "N2(g)": 2.8, "Mo(N(CH3)2)4(g)": -1.5, "CH3NCH2(g)": 0.35}, "left_on_each_nm2": {"C2*": 5.7, "Mo*": 0.97, "N*": 0.13, "C*": 0.051}, "one_of_its_routes": "Mo(N(CH3)2)4(g) → Mo(s) + 12 H2(g) + 2 N2(g) + 4 C2*", "steps": [{"step": "Mo(N(CH3)2)4(g) → Mo(N(CH3)2)4*", "values": "as above"}, {"step": "Mo(N(CH3)2)4* → Mo(N(CH3)2)3* + N(CH3)2*", "values": "as above"}, {"step": "Mo(N(CH3)2)3* → Mo(N(CH3)2)2* + N(CH3)2*", "values": "as above"}, {"step": "Mo(N(CH3)2)2* → Mo(CH3NCH2)(N(CH3)2)* + H*", "values": "as above"}, {"step": "Mo(CH3NCH2)(N(CH3)2)* → Mo(N(CH3)2)* + CH3NCH2*", "values": "as above"}, {"step": "Mo(N(CH3)2)* → Mo(CH3NCH2)* + H*", "values": "as above"}, {"step": "Mo(CH3NCH2)* → Mo* + CH3NCH2*", "values": "as above"}, {"step": "N(CH3)2* → CH3NCH2* + H*", "times": "2", "values": "as above"}, {"step": "CH3NCH2* → CH3NCH* + H*", "times": "4", "values": "as above"}, {"step": "CH3NCH* → CH3NC* + H*", "times": "4", "values": "as above"}, {"step": "CH3NC* → CH2NC* + H*", "times": "4", "values": "as above"}, {"step": "CH2NC* → CHNC* + H*", "times": "4", "values": "as above"}, {"step": "CHNC* → CN* + CH*", "times": "4", "values": "as above"}, {"step": "CN* → C* + N*", "times": "4", "values": "as above"}, {"step": "CH* → C* + H*", "times": "4", "values": "as above"}, {"step": "2 C* → C2*", "times": "4", "rev-vdW-DF2": [-0.78, 1.27, -0.8, 1.6, 3.3], "r²SCAN+rVV10": [-0.82, 1.28, -0.8, 1.6, 3.2], "optB88-vdW": [-0.76, 1.18, 0.2, 2.4, 4.0], "RPBE": [-0.76, 1.16, 0.5, 2.6, 4.2], "bonds_at_the_saddle": "C–C 3.21 Å", "log10_prefactor": 12.8}, {"step": "2 H* → H2*", "times": "12", "values": "as above"}, {"step": "H2* → H2(g)", "times": "12", "values": "as above"}, {"step": "2 N* → N2*", "times": "2", "values": "as above"}, {"step": "N2* → N2(g)", "times": "2", "values": "as above"}, {"step": "Mo* → Mo(s)", "values": "as above"}]}, "by_thermodynamics": {"about": "Each reactant's most favourable overall reaction by itself or with the film, whatever its rate, among the calculated solids and this network's gases, by rev-vdW-DF2's free energy at 300 °C.", "Mo(N(CH3)2)4": {"reaction": "23 Mo(s) + Mo(N(CH3)2)4(g) → 8 Mo2C(s) + 4 Mo2N(s) + 12 H2(g)", "electronic energy, and free energy at 200, 300 and 400 °C with each gas at 1 bar, in eV": {"rev-vdW-DF2": [-6.61, -15.47, -16.73, -18.03], "r²SCAN+rVV10": [-4.98, -13.84, -15.09, -16.4], "optB88-vdW": [-6.14, -14.99, -16.25, -17.55], "RPBE": [-2.38, -11.24, -12.49, -13.79]}, "agreement": "The functionals agree on the sign at 300 °C, where they differ by up to 4.24 eV, or 28% of its mean size."}, "O2": {"reaction": "Mo(s) + O2(g) → MoO2(s)", "electronic energy, and free energy at 200, 300 and 400 °C with each gas at 1 bar, in eV": {"rev-vdW-DF2": [-6.27, -5.32, -5.13, -4.94], "r²SCAN+rVV10": [-6.48, -5.53, -5.34, -5.15], "optB88-vdW": [-6.56, -5.61, -5.42, -5.23], "RPBE": [-5.19, -4.23, -4.04, -3.86]}, "agreement": "The functionals agree on the sign at 300 °C, where they differ by up to 1.38 eV, or 28% of its mean size."}}, "decomposition_in_the_gas": {"method": "Single points in Gaussian bases in our DFT code, on PBE0-D3(BJ) structures, for the single steps that a search with the learned potential OrbMol-v2 found likeliest. Saddles have transition-state theory's rates, and bonds that break without one a ceiling, from rejoining at every collision. The rates are for 10 Pa of the vapour in 100 Pa of N2, and are forward ones alone, so less is lost where the products rejoin. Surfaces, chains and routes of several steps aren't counted, and can be far faster. Against 5 measured rates of silanes' and aluminium alkyls' eliminations at high pressure, the rates were off by a mean factor of 18.1 in ωB97M-V, 19.8 in PBE0-D3(BJ) and 86.0 in r²SCAN-D4. As free-energy barriers, in ωB97M-V, 8 differences between them of over 0.2 eV (0.68 on average) were 29% off, and 100% had the right sign. So ωB97M-V missed our pass mark (tenfold, with differences under 50% off and 85% right in sign). No transition metal's rate was checked, nor the slowing at low pressure. These rates aren't in the simulation.", "Mo(N(CH3)2)4": {"fastest_at_400_°C": "Mo(N(CH3)2)4 → Mo(N(CH3)2)3(CH3N) + CH3", "log10 of a ceiling on the calculated channels' forward rate per second at 200, 300 and 400 °C": {"ωB97M-V": [-1.0, 2.5, 5.1], "PBE0-D3(BJ)": [0.7, 4.1, 6.2], "r²SCAN-D4": [4.8, 6.6, 6.8], "ωB97M(2)": [0.7, 4.1, 6.2]}}, "O2": {"fastest_at_400_°C": "O2 → 2 O", "log10 of a ceiling on the calculated channels' forward rate per second at 200, 300 and 400 °C": {"ωB97M-V": [-48.3, -38.7, -32.0], "PBE0-D3(BJ)": [-49.1, -39.4, -32.5], "r²SCAN-D4": [-51.4, -41.2, -34.1], "ωB97M(2)": [-47.9, -38.4, -31.7], "CCSD(T)": [-45.8, -36.6, -30.2]}}}}, "simulated_growth": {"about": "Simulated every 25 °C. Growth is the metal's atoms a nm² in the last cycle, and counts from 0.15. It's unlimited, as in chemical vapour deposition, if it's over 30 or if a dose of the precursor by itself still deposits over a quarter as much after 200 to 1,900 s of it, on the shared steps, which lack any traps or routes that this cycle's add. That deposit may then still be changing, by tenfold or more. What one reactant deposits otherwise is named at about that share, and etching is a net loss of the metal. Such rates assume an endless supply of gas. Self-limited growth needn't be saturated, since the cycle may clear the residues that stop a reactant by itself. A window is where growth is self-limited, the metal's share of the deposit is within 9 at.% of the film's, the precursor doesn't go on depositing with its residues, and no foreign solid is named. One is named only if it's favoured at the end of every dose (in unlimited growth, of the precursor's), among the elements and the incomplete set of compounds, nearly all binary, that were calculated. The face also has to hold over one atom a nm² of each of its foreign elements, even if only in whole ligands, so a solid may be favoured within a window too. Of several, the one that gains most for each of its atoms is named, though another may be more stable. All four functionals put every checked deposition from a halide, a carbonyl or RuO4 too far uphill, by about half of its enthalpy's mean size, so a lack of growth, or etching, may be false even where they agree.", "doubt": "With O2 or O3 alone, all 12 checked published processes of Co, Cu, Ni and W gave oxides, which can't grow in these cycles, so the growth of metallic Mo is probably false. The precursor's carbon has no sink in the model's main runs, so any that stays shuts the face, and limits the growth by assumption. A lack of deposition by the precursor alone, or a window's upper end, is therefore no sign that it's stable. In the other limit, if its carbon can also become graphite with no barrier, which may be too easy, the precursor alone first goes on depositing at 225 °C in rev-vdW-DF2. Only bare C atoms and chains become graphite, so any other fragments can jam the face, and delay that by over 100 K. MoO3 leaves as fast as its vapour pressure in the model allows at 625 to 650 °C in rev-vdW-DF2; 350 to 375 °C in RPBE. That rate is an upper bound, and the pressure can be several powers of ten off, so any etching, onset or end of growth there is unsure. Up to 400 °C the film is etched as MoO3 in only some functionals (350 to 400 °C in RPBE), so that may be their error. At 350 °C that gas's vapour pressure is about 1e-16 Pa in rev-vdW-DF2, 1e-20 Pa in r²SCAN+rVV10, 1e-17 Pa in optB88-vdW and 1e-5 Pa in RPBE. Near or below the simulated amounts of N* and O*, DFT's layers rebuild the face or react, so their saturation is unsure, and a real face may go on reacting. Whether rev-vdW-DF2 has a window rests on which adsorbates are assumed to crowd each other.", "rev-vdW-DF2": {"outcomes": {"50 to 275 °C": "no growth of Mo, with solid MoO2 favoured", "300 to 325 °C": "self-limited growth, with solid MoO2 favoured", "350 to 650 °C": "self-limited growth"}, "°C": [100, 150, 200, 250, 300, 350, 400], "Mo in a cycle": [0, 0, 0, 0, 1.2, 2.2, 2.5], "Mo from the precursor alone, with no sink for its carbon": [0, 0, 0.0052, 0.016, 0.0051, 0, 0], "Mo from the precursor alone, if its residues can form solids, and its carbon graphite, with no barrier": [0.013, 0.007, 0.056, 0.54, 3.3, 11, 14], "C left in broken ligands by its first dose": [9.5, 8.7, 7.9, 7.2, 7.8, 10, 11], "at_275_°C_where_the_cycles_give_no_growth": {"left_on_each_nm2": {"O*": 12, "MoO3*": 3.4, "MoO2*": 0.78}, "most_limiting_step": "The face is still slowly filling with C, of which the doses remove less than they bring."}}, "r²SCAN+rVV10": {"outcomes": {"50 to 325 °C": "no growth of Mo, with solid MoO2 favoured", "350 to 375 °C": "self-limited growth, with solid MoO2 favoured", "400 to 650 °C": "self-limited growth"}, "°C": [100, 150, 200, 250, 300, 350, 400], "Mo in a cycle": [0, 0, 0, 0, 0, 1.8, 2.2], "Mo from the precursor alone, with no sink for its carbon": [0, 0, 0, 0, 0.0067, 0, 0], "Mo from the precursor alone, if its residues can form solids, and its carbon graphite, with no barrier": [0.023, 0.0077, 0.015, 0.21, 6.7, 12], "C left in broken ligands by its first dose": [8.6, 8.6, 8.4, 7.8, 8.0, 9.1, 11], "at_325_°C_where_the_cycles_give_no_growth": {"left_on_each_nm2": {"O*": 11, "MoO2*": 2.6, "MoO3*": 2.4}, "most_limiting_step": "The face is still slowly filling with C, of which the doses remove less than they bring."}}, "optB88-vdW": {"outcomes": {"50 to 300 °C": "no growth of Mo, with solid MoO2 favoured", "325 to 350 °C": "self-limited growth, with solid MoO2 favoured", "375 to 650 °C": "self-limited growth"}, "°C": [100, 150, 200, 250, 300, 350, 400], "Mo in a cycle": [0, 0, 0, 0, 0, 2.4, 2.8], "Mo from the precursor alone, with no sink for its carbon": [0, 0, 0, 0.028, 0.012, 0, 0], "Mo from the precursor alone, if its residues can form solids, and its carbon graphite, with no barrier": [0.049, 0.044, 0.053, 0.33, 1.7, 9.3, 42], "C left in broken ligands by its first dose": [9.7, 9.0, 8.7, 7.3, 7.7, 9.5, 11]}, "RPBE": {"outcomes": {"50 to 325 °C": "no growth of Mo, with solid Mo4O11 favoured", "350 to 400 °C": "etching, with solid Mo4O11 favoured", "425 °C": "etching", "450 °C": "etching, with solid Mo4O11 favoured", "475 to 650 °C": "etching"}, "°C": [100, 150, 200, 250, 300, 350, 400], "Mo in a cycle": [0, 0, 0, 0, 0, -3.3, -7.5], "Mo from the precursor alone, with no sink for its carbon": [0, 0, 0, 0, 0, 0, 0], "Mo from the precursor alone, if its residues can form solids, and its carbon graphite, with no barrier": [0, 0, 0, 0, 0, 0, 0], "C left in broken ligands by its first dose": [3.7, 2.8, 2.1, 1.5, 1.1, 0.78, 0.59], "at_325_°C_where_the_cycles_give_no_growth": {"most_limiting_step": "The face is still slowly filling with C, of which the doses remove less than they bring."}}, "rev-vdW-DF2, if every adsorbate crowds every other": {"50 to 150 °C": "no growth of Mo, with solid C favoured", "175 to 450 °C": "no growth of Mo, with solid C favoured; the precursor by itself deposits more if its residues can form MoC", "475 to 550 °C": "no growth of Mo, with solid MoO2 favoured; the precursor by itself deposits more if its residues can form MoC", "575 °C": "self-limited growth, with solid Mo2C favoured", "600 °C": "self-limited growth, with solid MoC favoured", "625 °C": "no growth of Mo, with solid MoO2 favoured; the precursor by itself deposits more if its residues can form MoC", "650 °C": "etching, with solid MoO2 favoured; the precursor by itself deposits more if its residues can form MoC"}}, "one_simulated_cycle": {"about": "Cycle 6 of rev-vdW-DF2's simulation at 375 °C, on each nm². Only the largest amounts are given.", "doses": [{"dose": "Mo(N(CH3)2)4", "gases_given_off_less_taken_up": {"H2(g)": 27, "CO2(g)": 5.9, "N2(g)": 4.5, "Mo(N(CH3)2)4(g)": -2.3, "CO(g)": 1.1, "CH3NCH2(g)": 0.43}, "left_after_its_purge": {"C2*": 5.4, "MoO2*": 3.1, "O*": 1.4, "MoO3*": 1.1, "Mo*": 0.84, "N*": 0.46}}, {"dose": "O2", "gases_given_off_less_taken_up": {"O2(g)": -17, "CO2(g)": 11}, "left_after_its_purge": {"O*": 12, "MoO3*": 3.1, "MoO2*": 1.0, "Mo*": 0.84, "N*": 0.45}}]}, "simulated_window_up_to_400_°C": {"rev-vdW-DF2": "350 to 400 °C", "r²SCAN+rVV10": "400 °C", "optB88-vdW": "375 to 400 °C", "RPBE": "none", "agreement": "The functionals disagree on whether there is one.", "rev-vdW-DF2, if every adsorbate crowds every other": "none", "rev-vdW-DF2, if the steps whose tops weren't found have no barrier": "350 to 400 °C", "what the precursor's own deposition leaves of each window if its carbon can also become graphite with no barrier": {"rev-vdW-DF2": "none", "r²SCAN+rVV10": "none", "optB88-vdW": "none"}, "caveat": "Within rev-vdW-DF2's window, a long dose of the precursor by itself favours solid MoC. It might go on decomposing on that solid, which the model can't show, so a real window may end far lower.", "solids_within_a_cycle": "At 375 °C rev-vdW-DF2 favours solid MoC after Mo(N(CH3)2)4, by 0.30 eV an atom; and MoO2 after O2, by 1.53 eV an atom. The model keeps such atoms on top, for another dose to remove, so a real film may be less pure, or that solid.", "self-limited growth, without the window's other conditions": {"rev-vdW-DF2": "300 to 400 °C", "r²SCAN+rVV10": "350 to 400 °C", "optB88-vdW": "325 to 400 °C", "RPBE": "none"}}}